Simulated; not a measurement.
{"formula": "Ti2VIr", "space_group": "Ama2", "property": "plasma frequency and Fermi velocity", "method": {"name": "r²SCAN", "program": "The DFT code and BoltzTraP2 26.3.1", "known_error": "In our tests on 28 metals, its plasma frequencies missed the measured ones by 13% in the median and were mostly too high, most of all in the magnets Fe and FeSn, at 1.7 and 2.6 times the measured."}, "notes": ["BoltzTraP2 interpolated the bands from 2600 irreducible k-points. The sums over the Fermi surface are at 300 K, without spin–orbit coupling. The plasma frequency is Drude's, unscreened. All electrons are taken to have one mean free path λ, which isn't calculated. Correlations that make electrons heavier are left out.", "These are the figures of the magnetic order that is given, and can change much with that order.", "The remaining notes are on the crystal's structure and ground state.", "r²SCAN can give a metal moments that are too large, or that the real one lacks, and can choose the wrong order."], "structure": {"cell": {"a": 4.972, "b": 6.928, "c": 6.914}, "sites": [["Ti", "4a", 0, 0, 0], ["Ti", "4b", 0.25, 0.1242, 0.3754], ["V", "4b", 0.25, 0.3746, 0.124], ["Ir", "4b", 0.25, 0.2473, 0.7499]], "relaxed_in": "r²SCAN", "starting_structure": "a calculated one from the Open Quantum Materials Database"}, "values": {"plasma_frequency_eV": 2.49, "rms_fermi_velocity_1e5_m_per_s": 1.98, "resistivity_times_mean_free_path_1e-16_ohm_m2": 17.9, "lowest_plasma_frequency_eV": 2.26, "highest_plasma_frequency_eV": 2.79, "resistivity_times_mean_free_path_along_best_axis_1e-16_ohm_m2": 15.1, "resistivity_times_mean_free_path_along_worst_axis_1e-16_ohm_m2": 21.1}, "ground_state": {"method": "r²SCAN", "program": "dft", "energy_above_hull_meV_per_atom": 77, "magnetic_order": "antiferromagnetic"}, "notes_on_the_results": {"notes": ["The plasma frequency is 2.79 eV along a, 2.39 along c and 2.26 along b, with a root mean square of 2.49. On their own k-mesh, these sums have 0.90 states per eV and atom at the Fermi level.", "The resistivity times λ is 15.1 × 10⁻¹⁶ Ω m² along a, 18.6 along c and 21.1 along b, with a harmonic mean of 17.9.", "The remaining notes are on the crystal's structure and ground state.", "The crystal lies 77 meV per atom above another structure of this formula, one from the Materials Project in space group Fm-3m."]}, "run_times": {"this_property": ["r²SCAN single point with band energies, 16 runs (16 atoms, 384 k-points, spin-polarised): from 51 s (bands at 63 k-points) to 2.2 min (bands at 433 k-points) on 16 vCPUs (AMD EPYC), summing to 30 min.", "BoltzTraP2, band interpolation and Boltzmann transport, 5 runs (16 atoms, 26 bands): from 7 s (63 irreducible k-points) to 82 s (2,600 irreducible k-points) on 4 vCPUs (AMD EPYC), summing to 2.1 min.", "Together these used 8.2 vCPU-hours."]}}